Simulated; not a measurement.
{"formula": "CaMgCuAl", "space_group": "C2/m", "property": "electric field gradients and quadrupole couplings", "method": {"name": "r²SCAN", "program": "dft", "known_error": "In our tests on 74 crystals, 83 quadrupole couplings of various elements lay typically 10% from the measured ones, and within 25% four times in five, though small ones can be far off."}, "notes": ["The gradients are for atoms at rest. Vzz is the tensor's principal value of largest size. A coupling is the size of eQVzz/h, for the isotope's tabulated quadrupole moment Q (Stone, IAEA, INDC(NDS)-0833, 2021)."], "caution": "Some of these results are doubtful; see the notes after them.", "structure": {"cell": {"a": 11.411, "b": 4.15, "c": 7.185, "beta": 86.66}, "sites": [["Ca", "4i", 0.0556, 0, 0.2282], ["Mg", "4i", 0.3435, 0, 0.4337], ["Cu", "4i", 0.3911, 0, 0.0642], ["Al", "4i", 0.2234, 0, 0.8514]], "relaxed_in": "r²SCAN", "starting_structure": "a calculated one from the Open Quantum Materials Database"}, "values": {"sites": {"Ca": {"Vzz_1e21_V_per_m2": 0.79, "asymmetry": 0.92, "isotope": "43Ca", "quadrupole_coupling_size_MHz": 0.775, "highest_NQR_line_MHz": 0.151}, "Mg": {"Vzz_1e21_V_per_m2": -1.03, "asymmetry": 0.15, "isotope": "25Mg", "quadrupole_coupling_size_MHz": 4.94, "highest_NQR_line_MHz": 1.47}, "Cu": {"Vzz_1e21_V_per_m2": 1.69, "asymmetry": 0.02, "Vzz_axis": "at 83° to its shortest bond (to Al)", "isotope": "63Cu", "quadrupole_coupling_size_MHz": 9.01, "highest_NQR_line_MHz": 4.5}, "Al": {"Vzz_1e21_V_per_m2": 1.68, "asymmetry": 0.93, "isotope": "27Al", "quadrupole_coupling_size_MHz": 5.94, "highest_NQR_line_MHz": 1.59}}}, "ground_state": {"method": "r²SCAN", "program": "dft", "energy_above_hull_meV_per_atom": 64, "magnetic_order": "none"}, "notes_on_the_results": {"notes": ["By Löwdin's projections, Cu's d orbitals hold 9.74 electrons, and dxy + dx²−y² − (dxz + dyz)/2 − dz² is −0.01, with z along the axis of Vzz. These counts move charge from anions to cations, so they compare only between sites with like neighbours, and to about 0.03 electron. A positive imbalance makes Vzz more positive, but uneven p orbitals, which aren't counted, often outweigh it.", "At Ca, Mg and Al, a coarser mesh of k-points may change the gradient by up to a quarter, or by 0.04 × 10²¹ V/m² where it is small.", "Where the asymmetry is near 1, Vzz's sign and axis say little."]}, "run_times": {"this_property": ["r²SCAN single point with electric field gradients, 2 runs (8 atoms): 14 s (1,296 k-points) and 32 s (2,400 k-points) on 16 vCPUs (AMD EPYC).", "r²SCAN single point (8 atoms, 576 k-points): 12 s on 16 vCPUs (AMD EPYC).", "Together these used 15 vCPU-minutes."]}}